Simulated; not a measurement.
{"property": "hyperfine couplings of a paramagnetic defect, as ESR and ENDOR would see them", "host": "4H-SiC", "formula": "SiC", "defect": "As on a site of Si next to vanadium (V, which isn't a vacancy) on a site of Si", "symbol": "As_Si–V_Si", "charge": 0, "spin_S": "1", "lies_on": "the hexagonal site of Si and the quasi-cubic site of Si", "method": "Every coupling is calculated by DFT, and not measured, in the plane-wave PAW program VASP 6.6.1 (a patched build), with the tensors as in Szász, Hornos, Marsman and Gali (Phys. Rev. B 88, 075202). Each is under its method's name: the screened hybrid HSE06; DD-PBE0, an unscreened hybrid with a share of 1/ε∞ = 0.151 of exact exchange (with ε∞ from r²SCAN in our DFT code); the meta-GGA r²SCAN; or the GGA PBEsol. With less exact exchange a trapped carrier tends to spread further. The cell has 160 sites, on r²SCAN's lattice from our DFT code, with the Γ point alone, a cutoff of 400 eV and the PAW files As_GW, C, Si_GW and V_pv. The starting structure and the spin came from an earlier search over sites, shapes and spins, in r²SCAN and HSE06 in our DFT code. HSE06 relaxed it at that spin, aiming at forces under 0.05 eV/Å. Each method was then made self-consistent at that one structure and spin, from HSE06's orbitals. To show the one k-point's error, which is probably smaller in the hybrids, PBEsol was also run on a 2×2×2 Monkhorst–Pack mesh. The contact term includes VASP's perturbative term for the core's polarisation at C and V, which VASP finds with a GGA's potential in every method. It leaves out the frozen core's polarisation at As and Si. No zero-field splitting is given, since this method can't give one for spins on heavier atoms or on separate anions. The calculation is scalar-relativistic, with no spin–orbit coupling, and so has no g shift and no orbital term. It has no vibrations either. Nuclear spins, moments and abundances are from EasySpin's table, after Stone (IAEA INDC(NDS)-0658 and 0650). For V the quadrupole moment is from Stone's later table (INDC(NDS)-0833).", "lab_check": "For transition-metal guests' own nuclei, the method missed its check against 28 measured couplings: HSE06's median error in a coupling's size was 39%, with 8 within 30%. DD-PBE0's was 39%, r²SCAN's 51% and PBEsol's 48%. Even the 16 d³ and d⁵ ions of V to Fe, which have little orbital moment, were all too small in size in HSE06, by 30 to 57%. The 5 d⁷ and d⁸ ions of Co, Ni and Cu, whose orbital term is left out, were all too large, by 15 to 216%. For nuclei other than transition-metal guests' own, the method passed its check against 73 measured couplings of 45 centres: HSE06's median error in a coupling's size was 7%, with 65 within 30%. DD-PBE0's was 7%, r²SCAN's 10% and PBEsol's 19%. HSE06's median error in 16 measured quadrupole couplings' sizes was 8%, and 58 of 71 centres had the point group of their source's model. Signs weren't checked, and many of the measured values were read from abstracts or from others' tables. Another 8 measured centres have no finished calculation.", "known_error": "In tests in HSE06 on a few centres, the largest coupling of the atom with the most spin changed by up to 7% in a cell twice as large (5 centres, in SiC, AlN, Si₃N₄ and HfO₂), by up to 3% with a higher cutoff and finer grids (9 centres), and by under 1% when relaxed further (10). In the first two of those tests, weaker couplings changed by up to 11% and 6%. All of those were at the Γ point. For five more centres in smaller cells of InGaZnO₄, In₂O₃ and ZnO, three of them at a mean-value point, the higher cutoff and finer grids changed none by over 4%. In narrower gaps the spin reaches further, and the errors are larger: for Se⁺ in Si, in PBEsol, 512 sites on a mesh changed the nearest Si's coupling by about 20%, and a weaker one by over a factor of two. Each PAW file was tested on a few small radicals or free ions, against all-electron X2C in PySCF in the same functional, with the coupling's operator by our own code. Each isotope below has VASP's error in a for the worst test with s-like spin, and for the worst with pure p or d spin, whose a comes from polarisation alone, where there was such a test. Those errors are percentages of the all-electron HSE06 value, and a positive one lies on the side away from zero. With p or d spin, much of r²SCAN's and PBEsol's difference from HSE06 in a is this error in the core's treatment, so b and the atoms' spins compare the functionals more fairly. The field gradients weren't tested in that way. Quadrupole couplings of B, Zn, Ga, Ge and In may be somewhat off. Searching 61 defects again, with three times the random moves, found a lower state at 7 of their 183 stable charges (4%).", "definitions": "Couplings are for H = S·A·I, with the state's whole spin S, and include the sign of the isotope's magnetic moment. The isotropic part a is the contact term. The axial part b is half of the dipolar principal value of largest size, so an axial tensor has a + 2b along its axis and a − b across it. At g = 2, 28.0 MHz splits a line by 1 mT. Vzz is the electric field gradient's principal value of largest size, and η is |Vxx − Vyy|/|Vzz|. In the methods other than HSE06, b and Vzz are from the principal values whose axes lie nearest to HSE06's. An atom's spin is the net spin, in electrons, of all the space that is nearer to it than to any other atom, so a vacancy's is shared among its neighbours. The parts by angular momentum are those within its PAW sphere, which misses much of a diffuse orbital and can take in some of a neighbour's. Places are in Å from the defect's middle. They and the axes are in the Cartesian frame of the primitive cell below. A small v is a vacancy.", "notes": ["Spin lies in the d shell of V. Except in high-spin d⁵ and octahedral d³, the missing orbital term can change its couplings by up to a factor of three, or even their sign."], "structure_in_HSE06": {"in_words": "One As lies on a 4-fold site of Si, with 4 C at 1.89 to 1.94 Å. One V lies on a 4-fold site of Si, with 4 C at 2.01 to 2.07 Å. Those two atoms are 3.17 Å apart.", "atoms_as_element_x_y_z_spin": ["As 0.77 0.44 1.32 0.01", "V -0.77 -0.44 -1.32 1.87", "C -0.79 -0.46 0.76 0.01", "C 2.35 -0.46 0.67 0.00", "C 0.78 2.26 0.67 0.00", "C 0.79 0.45 3.26 0.00", "C -0.76 1.49 -1.88 0.00", "C 0.90 -1.40 -1.88 0.00", "C -2.44 -1.41 -1.88 0.00"]}, "spin_on_all_atoms_by_element": {"HSE06": {"As": 0.01, "C": 0.02, "Si": 0.1, "V": 1.87}, "DD-PBE0": {"As": 0.01, "C": 0.04, "Si": 0.12, "V": 1.82}, "r²SCAN": {"As": 0.02, "C": 0.04, "Si": 0.14, "V": 1.8}, "PBEsol": {"As": 0.02, "C": 0.1, "Si": 0.19, "V": 1.69}, "PBEsol on the mesh": {"As": 0.02, "C": 0.11, "Si": 0.18, "V": 1.69}}, "isotopes": {"⁵¹V": {"I": "7/2", "γ/2π_MHz/T": 11.213, "Q_barn": -0.052, "natural_abundance_percent": 99.75, "tests_on_radicals": {"with pure d spin": {"all_electron_a_in_HSE06_MHz": -278, "VASP's_error_percent": {"HSE06": 1, "PBEsol": 5}}}}, "⁷⁵As": {"I": "3/2", "γ/2π_MHz/T": 7.315, "Q_barn": 0.314, "natural_abundance_percent": 100.0, "tests_on_radicals": {"with s-like spin": {"all_electron_a_in_HSE06_MHz": 1127, "VASP's_error_percent": {"HSE06": 2, "r²SCAN": -3, "PBEsol": 3}}, "with pure p spin": {"all_electron_a_in_HSE06_MHz": -25.0, "VASP's_error_percent": {"HSE06": 43, "r²SCAN": 218, "PBEsol": -30}}, "VASP's_error_in_b_in_HSE06_percent": 1}}, "²⁹Si": {"I": "1/2", "γ/2π_MHz/T": -8.465, "natural_abundance_percent": 4.6832, "tests_on_radicals": {"with s-like spin": {"all_electron_a_in_HSE06_MHz": -416, "VASP's_error_percent": {"HSE06": 1, "r²SCAN": -5, "PBEsol": 2}}, "with pure p spin": {"all_electron_a_in_HSE06_MHz": -145, "VASP's_error_percent": {"HSE06": 3, "r²SCAN": -15, "PBEsol": 8}}, "VASP's_error_in_b_in_HSE06_percent": -1}}, "¹³C": {"I": "1/2", "γ/2π_MHz/T": 10.708, "natural_abundance_percent": 1.07, "tests_on_radicals": {"with s-like spin": {"all_electron_a_in_HSE06_MHz": 288, "VASP's_error_percent": {"HSE06": 1, "r²SCAN": 9, "PBEsol": 5}}, "with pure p spin": {"all_electron_a_in_HSE06_MHz": 83.2, "VASP's_error_percent": {"HSE06": 5, "r²SCAN": 40, "PBEsol": 19}}, "VASP's_error_in_b_in_HSE06_percent": 3}}}, "about_the_shells": "No symmetry was imposed on the runs. The approximate point group has those of the crystal's operations that keep the nearby atoms within 0.07 Å (0.2 Å in a flexible network, if its bonds match), and the main spins and their couplings within 15%, in HSE06 or on a mesh if one was run. Spins and tensors are averaged over it, since the supercell and its k-point often have less symmetry than the defect. Where they split like nuclei by more than that, the group found is too low. A shell is the nuclei of one element that lie about as far from the defect's middle and whose principal values match within about 5% of the largest, by symmetry or by chance. Its values are their mean, and its place, neighbours and axis are those of one of them. Only the defect's own atoms, those with the most spin and the most strongly coupled are given, and none that lies nearly as close to the defect's image in the next cell. The values are for one frozen structure, whose spin can be gathered on fewer atoms than ESR finds. A real centre that hops or tunnels between like distortions shows their average, and one on another of the host's sites may differ.", "approximate_point_group": "Cs", "shells": [{"nucleus": "⁵¹V", "count": 1, "role": "the defect's own and the one with the most spin in HSE06", "place_Å": "-0.77 -0.44 -1.32", "neighbours": "4 C at 2.01 to 2.07 Å", "spin_on_each_atom": {"HSE06": 1.868, "DD-PBE0": 1.821, "r²SCAN": 1.803, "PBEsol": 1.69, "PBEsol on the mesh": 1.691}, "spin_in_its_sphere_in_HSE06": {"s": 0.016, "p": 0.007, "d": 1.803}, "isotropic_a_MHz": {"HSE06": -71.9, "DD-PBE0": -68.1, "PBEsol": -62.4, "PBEsol on the mesh": -61.9}, "core's_part_of_a_in_HSE06_MHz": -231, "axial_b_MHz": {"HSE06": 14.9, "DD-PBE0": 14.9, "r²SCAN": 14.0, "PBEsol": 14.3, "PBEsol on the mesh": 15.9}, "principal_values_in_HSE06_MHz": [-88.1, -85.5, -42.1], "axis_of_b_in_HSE06": "0.07 0.04 1.00", "quadrupole_coupling_eQVzz/h_MHz": {"HSE06": -0.59, "DD-PBE0": -0.68, "r²SCAN": -0.81, "PBEsol": -0.99, "PBEsol on the mesh": -0.64}, "η_in_HSE06": 0.13}, {"nucleus": "⁷⁵As", "count": 1, "role": "the defect's own", "place_Å": "0.77 0.44 1.32", "from_the_nearest_atom_with_the_most_spin_Å": 3.17, "neighbours": "4 C at 1.89 to 1.94 Å", "spin_on_each_atom": {"HSE06": 0.013, "DD-PBE0": 0.015, "r²SCAN": 0.017, "PBEsol": 0.021, "PBEsol on the mesh": 0.023}, "spin_in_its_sphere_in_HSE06": {"s": 0.005, "p": 0.006}, "isotropic_a_MHz": {"HSE06": 63.5, "DD-PBE0": 80.1, "r²SCAN": 97.2, "PBEsol": 139, "PBEsol on the mesh": 140}, "axial_b_MHz": {"HSE06": 2.31, "DD-PBE0": 2.32, "r²SCAN": 2.43, "PBEsol": 2.14, "PBEsol on the mesh": 2.26}, "principal_values_in_HSE06_MHz": [68.1, 61.5, 60.9], "axis_of_b_in_HSE06": "0.83 0.48 0.30", "quadrupole_coupling_eQVzz/h_MHz": {"HSE06": -30.2, "DD-PBE0": -29.0, "r²SCAN": -27.8, "PBEsol": -25.0, "PBEsol on the mesh": -28.4}, "η_in_HSE06": 0.22}, {"nucleus": "²⁹Si", "count": 1, "place_Å": "-2.33 -1.34 -3.73", "from_the_nearest_atom_with_the_most_spin_Å": 3.01, "neighbours": "4 C at 1.85 to 1.91 Å", "spin_on_each_atom": {"HSE06": 0.008, "DD-PBE0": 0.009, "r²SCAN": 0.01, "PBEsol": 0.013, "PBEsol on the mesh": 0.013}, "spin_in_its_sphere_in_HSE06": {"s": 0.004, "p": 0.004}, "isotropic_a_MHz": {"HSE06": -18.0, "DD-PBE0": -19.6, "r²SCAN": -21.2, "PBEsol": -23.3, "PBEsol on the mesh": -22.7}, "axial_b_MHz": {"HSE06": -1.0, "DD-PBE0": -0.98, "r²SCAN": -0.96, "PBEsol": -0.88, "PBEsol on the mesh": -0.91}, "principal_values_in_HSE06_MHz": [-20.0, -17.2, -16.8], "axis_of_b_in_HSE06": "0.15 0.09 0.98"}, {"nucleus": "²⁹Si", "count": 2, "place_Å": "0.80 -1.35 -3.73", "from_the_nearest_atom_with_the_most_spin_Å": 3.02, "neighbours": "4 C at 1.85 to 1.90 Å", "spin_on_each_atom": {"HSE06": 0.008, "DD-PBE0": 0.01, "r²SCAN": 0.011, "PBEsol": 0.013, "PBEsol on the mesh": 0.013}, "spin_in_its_sphere_in_HSE06": {"s": 0.004, "p": 0.004}, "isotropic_a_MHz": {"HSE06": -17.6, "DD-PBE0": -19.3, "r²SCAN": -21.2, "PBEsol": -23.8, "PBEsol on the mesh": -23.5}, "axial_b_MHz": {"HSE06": -0.97, "DD-PBE0": -0.95, "r²SCAN": -0.93, "PBEsol": -0.83, "PBEsol on the mesh": -0.89}, "principal_values_in_HSE06_MHz": [-19.6, -16.9, -16.4], "axis_of_b_in_HSE06": "-0.16 0.08 0.98"}, {"nucleus": "¹³C", "count": 1, "place_Å": "-0.79 -0.46 0.76", "from_the_nearest_atom_with_the_most_spin_Å": 2.07, "neighbours": "2 Si at 1.86 Å, 1 As at 1.89 Å and 1 V at 2.07 Å", "spin_on_each_atom": {"HSE06": 0.007, "DD-PBE0": 0.011, "r²SCAN": 0.012, "PBEsol": 0.019, "PBEsol on the mesh": 0.022}, "spin_in_its_sphere_in_HSE06": {"s": -0.005, "p": -0.019}, "isotropic_a_MHz": {"HSE06": -14.9, "DD-PBE0": -14.3, "r²SCAN": -12.3, "PBEsol": -13.2, "PBEsol on the mesh": -13.0}, "core's_part_of_a_in_HSE06_MHz": 1.74, "axial_b_MHz": {"HSE06": 0.84, "DD-PBE0": 0.82, "r²SCAN": 0.86, "PBEsol": 0.7, "PBEsol on the mesh": 0.69}, "principal_values_in_HSE06_MHz": [-16.2, -15.4, -13.2], "axis_of_b_in_HSE06": "-0.04 -0.02 1.00"}, {"nucleus": "²⁹Si", "count": 2, "place_Å": "0.79 -3.11 -1.22", "from_the_nearest_atom_with_the_most_spin_Å": 3.09, "neighbours": "4 C at 1.84 to 1.90 Å", "spin_on_each_atom": {"HSE06": 0.009, "DD-PBE0": 0.01, "r²SCAN": 0.011, "PBEsol": 0.013, "PBEsol on the mesh": 0.011}, "spin_in_its_sphere_in_HSE06": {"s": 0.003, "p": 0.004, "d": -0.001}, "isotropic_a_MHz": {"HSE06": -14.4, "DD-PBE0": -15.7, "r²SCAN": -17.8, "PBEsol": -19.6, "PBEsol on the mesh": -15.7}, "axial_b_MHz": {"HSE06": -0.84, "DD-PBE0": -0.84, "r²SCAN": -0.86, "PBEsol": -0.84, "PBEsol on the mesh": -0.86}, "principal_values_in_HSE06_MHz": [-16.0, -13.6, -13.4], "axis_of_b_in_HSE06": "-0.07 0.97 -0.24"}, {"nucleus": "²⁹Si", "count": 2, "place_Å": "2.34 -0.45 -1.24", "from_the_nearest_atom_with_the_most_spin_Å": 3.1, "neighbours": "4 C at 1.83 to 1.91 Å", "spin_on_each_atom": {"HSE06": 0.008, "DD-PBE0": 0.009, "r²SCAN": 0.01, "PBEsol": 0.013, "PBEsol on the mesh": 0.012}, "spin_in_its_sphere_in_HSE06": {"s": 0.003, "p": 0.004, "d": -0.001}, "isotropic_a_MHz": {"HSE06": -13.7, "DD-PBE0": -15.0, "r²SCAN": -17.1, "PBEsol": -18.7, "PBEsol on the mesh": -17.2}, "axial_b_MHz": {"HSE06": -0.92, "DD-PBE0": -0.92, "r²SCAN": -0.93, "PBEsol": -0.91, "PBEsol on the mesh": -0.88}, "principal_values_in_HSE06_MHz": [-15.5, -12.8, -12.7], "axis_of_b_in_HSE06": "0.91 0.38 0.19"}, {"nucleus": "²⁹Si", "count": 2, "place_Å": "-3.86 -0.45 -1.22", "from_the_nearest_atom_with_the_most_spin_Å": 3.1, "neighbours": "4 C at 1.84 to 1.90 Å", "spin_on_each_atom": {"HSE06": 0.008, "DD-PBE0": 0.009, "r²SCAN": 0.011, "PBEsol": 0.012, "PBEsol on the mesh": 0.012}, "spin_in_its_sphere_in_HSE06": {"s": 0.003, "p": 0.004}, "isotropic_a_MHz": {"HSE06": -13.5, "DD-PBE0": -14.8, "r²SCAN": -16.8, "PBEsol": -18.4, "PBEsol on the mesh": -17.5}, "axial_b_MHz": {"HSE06": -0.94, "DD-PBE0": -0.95, "r²SCAN": -0.97, "PBEsol": -0.98, "PBEsol on the mesh": -0.89}, "principal_values_in_HSE06_MHz": [-15.3, -12.6, -12.4], "axis_of_b_in_HSE06": "0.90 -0.39 -0.22"}], "agreement_between_methods": {"about": "Each is against HSE06. The overlap is 1 − Σ|s − s′|/Σ(|s| + |s′|) over all atoms, and is 1 where their spins are the same. The counts and the mean are over the shells above that have a principal value of 5 MHz or more in HSE06, and the mean is of the changes' sizes, in the principal value whose axis lies nearest to that of HSE06's largest.", "DD-PBE0": {"overlap_of_the_atoms'_spins": 0.98, "shells_with_the_same_sign_of_a": "8 of 8", "same_strongest_shell": false, "mean_change_in_the_largest_principal_value_percent": 9}, "r²SCAN": {"overlap_of_the_atoms'_spins": 0.97, "shells_with_the_same_sign_of_a": "8 of 8", "same_strongest_shell": false, "mean_change_in_the_largest_principal_value_percent": 28}, "PBEsol": {"overlap_of_the_atoms'_spins": 0.91, "shells_with_the_same_sign_of_a": "8 of 8", "same_strongest_shell": false, "mean_change_in_the_largest_principal_value_percent": 36}}, "host_crystal": {"space_group": "P6_3mc", "primitive_cell_Å": ["3.0779 0.0000 0.0000", "-1.5390 2.6655 0.0000", "0.0000 0.0000 10.0772"], "supercell_matrix": [[0, 4, 0], [2, -1, -1], [-5, -2, 0]], "nearest_image_Å": 12.3}, "run_times": ["a rough start in PBEsol or PBEsol+U, an HSE06 relaxation, and the couplings in HSE06 and then in the three other methods, and in PBEsol on a mesh, in VASP (160 atoms): 3,091 s on 16 vCPUs (AMD EPYC)."]}